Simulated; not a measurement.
{"formula": "Ba3Mg4Au4", "space_group": "I-43m", "property": "electric field gradients and quadrupole couplings", "method": {"name": "r²SCAN", "program": "dft", "known_error": "These runs use's own PAW data, which differ from the ground state's."}, "notes": ["The gradients are for atoms at rest. Vzz is the tensor's principal value of largest size. A coupling is the size of eQVzz/h, for the isotope's tabulated quadrupole moment Q (Stone, IAEA, INDC(NDS)-0833, 2021).", "Spin–orbit coupling is left out, which can move the gradients at and beside Au. In our tests it moved some heavy elements' by next to nothing, and Bi's in Bi₂Se₃ by over half."], "caution": "Some of these results are doubtful; see the notes after them.", "values": {"sites": {"Ba": {"Vzz_1e21_V_per_m2": -9.25, "asymmetry": 0.0, "isotope": "137Ba", "quadrupole_coupling_size_MHz": 52.8, "highest_NQR_line_MHz": 26.4}, "Mg": {"Vzz_1e21_V_per_m2": -0.71, "asymmetry": 0.0, "isotope": "25Mg", "quadrupole_coupling_size_MHz": 3.44, "highest_NQR_line_MHz": 1.03}, "Au": {"Vzz_1e21_V_per_m2": -18.3, "asymmetry": 0.0, "Vzz_axis": "along ⟨111⟩ (towards a neighbouring Mg)", "isotope": "197Au", "quadrupole_coupling_size_MHz": 241, "highest_NQR_line_MHz": 121}}}, "structure": {"cell": {"a": 8.535}, "sites": [["Ba", "6b", 0, 0.5, 0.5], ["Mg", "8c", 0.1309, 0.1309, 0.1309], ["Au", "8c", 0.3134, 0.3134, 0.3134]], "relaxed_in": "r²SCAN", "starting_structure": "a calculated one from the Alexandria database"}, "ground_state": {"method": "r²SCAN", "program": "dft", "energy_above_hull_meV_per_atom": 47, "magnetic_order": "none"}, "notes_on_the_results": {"notes": ["Among the atoms of Au, Vzz lies along 4 different directions.", "By Löwdin's projections in the DFT code, Au's d orbitals hold 9.79 electrons, and dxy + dx²−y² − (dxz + dyz)/2 − dz² is 0.00, with z along the axis of Vzz. These counts move charge from anions to cations, so they compare only between sites with like neighbours, and to about 0.03 electron. A positive imbalance makes Vzz more positive, but uneven p orbitals, which aren't counted, often outweigh it.", "The gradient at Au is less sure than the known error says. Those of linear gold(I) were 11 to 38% too small, and those of square-planar gold(III) up to 1.9 mm/s off, most of all where the measured one is near zero.", "At Ba and Mg, a coarser mesh of k-points may change the gradient by up to a quarter, or by 0.04 × 10²¹ V/m² where it is small.", "The remaining notes are on the crystal's structure and ground state.", "Another structure of this formula, one from Alexandria in space group Immm, lies 43 meV per atom below the crystal."]}, "run_times": {"this_property": ["r²SCAN single point with electric field gradients (11 atoms, 9×9×9 k-mesh): 53 s on 4 vCPUs (Intel Xeon).", "r²SCAN single point with electric field gradients on a coarser k-mesh as a check (11 atoms, 7×7×7 k-mesh): 40 s on 4 vCPUs (Intel Xeon).", "r²SCAN single point (11 atoms, 7×7×7 k-mesh): 16 s on 4 vCPUs (AMD EPYC).", "Together these used 7.3 vCPU-minutes."]}}